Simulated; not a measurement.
{"formula": "RbFeH4", "space_group": "C2/m", "property": "Bader charges", "method": {"name": "r²SCAN, with Bader's analysis of the density", "program": "our DFT code", "known_error": "In our tests on over 100 crystals, our DFT code's and VASP's mean charges of an element differed by 0.01 e in the median, and by about 0.3 e at most, in perchlorates, where our DFT code's match a calculation with all the electrons."}, "notes": ["Sites are numbered by element in the order of the structure's list, and are given only where an element's atoms differ by 0.05 e or more.", "A Bader charge is not an oxidation state: in a salt it's usually smaller, and in an alloy it also counts how the atoms share the space.", "Our own script averages the atoms' charges, and gives any maximum of the density on a bond between two like atoms of a non-metal or metalloid to those atoms.", "The remaining notes are on the crystal's structure and ground state.", "r²SCAN can choose the wrong magnetic order, or give one to a crystal that really has none.", "r²SCAN puts the magnetic metals Cr, Fe and Co too low in energy beside many of their compounds, so this crystal's energy above the hull may be too high."], "caution": "The crystal's structure or ground state is in some doubt; see the notes after the results.", "structure": {"cell": {"a": 11.172, "b": 6.056, "c": 4.543, "beta": 102.14}, "sites": [["Rb", "4i", 0.1783, 0, 0.1789], ["Fe", "4i", 0.4746, 0, 0.7275], ["H", "4g", 0, 0.3161, 0], ["H", "4i", 0.3419, 0, 0.7691], ["H", "8j", 0.0765, 0.3417, 0.5699]], "relaxed_in": "r²SCAN", "starting_structure": "a calculated one from the Alexandria database"}, "values": {"mean_charges_e": {"Rb": 0.81, "Fe": 0.62, "H": -0.36}, "charges_of_unlike_sites_e": {"H1": -0.4, "H2": -0.39, "H3": -0.33}, "mean_basin_volumes_Å3": {"Rb": 28.7, "Fe": 11.4, "H": 8.7}}, "ground_state": {"method": "r²SCAN", "program": "our DFT code", "energy_above_hull_meV_per_atom": 72, "magnetic_order": "antiferromagnetic"}, "notes_on_the_results": {"notes": ["The remaining notes are on the crystal's structure and ground state.", "Another structure of this formula, one from Alexandria in space group P-1, lies 23 meV per atom below the crystal.", "Without a U, the gap in r²SCAN of a compound with moments on an open d shell can be several times too narrow."]}, "run_times": {"this_property": ["Our DFT code, r²SCAN single point with Bader charges (24 atoms, 288 k-points, spin-polarised): 64 s on 16 vCPUs (Intel Xeon)."]}}